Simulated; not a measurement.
{"formula": "AgVOF4", "space_group": "P2_1/c", "property": "surface energy and band edges", "of": {"face": "(0 0 1)", "termination": "F, with O at 0.16 Å beneath it as cut"}, "method": {"name": "r²SCAN on a slab, with HSE06 for the band edges that are marked so", "program": "dft", "known_error": "In our tests on ten faces, ionisation energies were on average 0.4 eV off in HSE06 and 0.8 in r²SCAN, and up to 1.1 and 1.7 too low (MgO), and seven faces' affinities 0.3 and 0.4 eV off on average, and up to 0.9 and 1.2; the surface energy is untested."}, "notes": ["The band edges are the crystal's own, and leave out the face's states in the gap.", "The cut breaks 7.5 Ag–F (2.49 Å) and 7.5 Ag–O (2.51 Å) bonds per nm², for the two new faces together.", "The slab is bare and stoichiometric. A learned potential (PET-OMat) chose its cut and starting positions, from which r²SCAN relaxed it, with its middle held. A reconstruction may have been missed.", "The remaining notes are on the crystal's structure and ground state.", "r²SCAN puts Cu's and Ag's filled d levels too high, so such a compound's gap is typically 1 to 2 eV too narrow, and can close."], "caution": "The crystal's structure or ground state is in some doubt; see the notes after the results.", "structure": {"cell": {"a": 5.439, "b": 4.912, "c": 13.811, "beta": 98.48}, "sites": [["Ag", "4e", 0.1739, -0.0317, 0.4159], ["V", "4e", 0.3412, -0.0018, 0.1419], ["O", "4e", 0.1693, 0.7036, 0.5712], ["F", "4e", 0.1163, 0.2126, 0.1878], ["F", "4e", 0.3894, 0.2217, 0.5599], ["F", "4e", 0.3507, 0.1094, 0.8717], ["F", "4e", 0.3809, 0.6748, 0.7592]], "relaxed_in": "r²SCAN", "starting_structure": "a calculated one from the Materials Project", "slab": {"atoms": 56, "thickness_A": 27.3, "surface_cell": {"a": 4.91, "b": 5.44, "gamma": 90.0}}}, "values": {"surface_energy_J_per_m2": 0.2, "ionisation_energy_eV": 7.43, "electron_affinity_eV": 5.62, "ionisation_energy_hse06_eV": 8.36, "electron_affinity_hse06_eV": 5.06, "gap_at_face_eV": 1.65, "filled_surface_states_above_valence_top_eV": 0.16, "tensile_surface_stress_averaged_over_directions_N_per_m": -0.1, "outer_atoms_move_out_from_slab_middle_A": {"F": -0.11}}, "ground_state": {"method": "r²SCAN", "program": "dft", "energy_above_hull_meV_per_atom": 0, "magnetic_order": "none"}, "notes_on_the_results": {"notes": ["Another cut of this face gives 0.2 J/m².", "The remaining notes are on the crystal's structure and ground state.", "The crystal's relaxation moved far from the starting structure."]}, "run_times": {"this_property": ["The learned potential PET-OMat, first guess at the structure, which DFT may not use (28 atoms): 11 s on 4 vCPUs (Intel Xeon).", "The learned potential PET-OMat, screening and relaxations of candidate slabs, 3 runs (at most 128 atoms): from 4.8 min (1 face) to 13 min (15 faces) on 16 vCPUs (AMD EPYC), summing to 23 min.", "r²SCAN relaxation in a fixed cell, 9 runs (cell with vacuum): from 18 s (28 atoms, 12 k-points, 8 steps) to 2.7 min (112 atoms, 6 k-points, 12 steps) on 16 vCPUs, summing to 13 min.", "r²SCAN single point, 6 runs (28 atoms): from 17 s (9 k-points, cell with vacuum) to 44 s (20 k-points, cell with vacuum) on 4 vCPUs (AMD EPYC), summing to 2.5 min.", "r²SCAN single point, 10 runs (cell with vacuum): from 13 s (28 atoms, 20 k-points) to 70 s (112 atoms, 10 k-points) on 16 vCPUs (AMD EPYC), summing to 6.2 min.", "r²SCAN single point with band energies, 4 runs (cell with vacuum): from 44 s (56 atoms, 20 k-points, bands at 38 k-points) to 2.1 min (112 atoms, 10 k-points, bands at 18 k-points) on 16 vCPUs (AMD EPYC), summing to 5.8 min.", "r²SCAN single point with band energies, 2 runs (28 atoms, bands at 1 k-point): 14 s (24 k-points) and 20 s (36 k-points) on 4 vCPUs (AMD EPYC).", "HSE06 single point with band energies (28 atoms, 36 k-points, bands at 2 k-points): 55 s on 16 vCPUs (AMD EPYC).", "HSE06 single point, 4 runs (cell with vacuum): from 33 s (28 atoms, 9 k-points) to 2.5 min (84 atoms, 3 k-points) on 16 vCPUs (AMD EPYC), summing to 5.8 min.", "Together these used 15 vCPU-hours.", "These runs were for 5 cuts of its faces together."]}}